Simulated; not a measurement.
{"material": "amorphous SiO₂/largely crystalline HfO₂ with an oxide layer of 50% Ce and 50% Te", "family": "dipole layers between amorphous silica and largely crystalline hafnia", "design": {"dopant": "Ce", "codopant": "Te", "share": 50}, "added_cations_1e14_per_cm2": {"Ce": 3.63, "Te": 3.63}, "method": "Learned potentials made this structure. NEP89 quenched the two films, and PET-MAD relaxed them, and then, with every mass set to 25 u, melted the middle of the stack at 5000 K, held it at 3200 K for 4.5 ps, cooled it to 1400 K in 9 ps and then to 100 K, and relaxed it. r²SCAN at 500 eV (PAW, Γ point, dipole correction) then relaxed it for up to 12 steps, towards 0.12 eV/Å. Atoms tagged 0 stayed where the potentials put them, and those tagged 2 moved as one body. The undoped stacks' and crystalline oxides' values were calculated beforehand in the DFT code, with the same PAW files. A threshold shift is the vacuum step of a blank, which is the same stack with a layer of HfO₂, less this stack's.", "check_against_measurements": "This method missed its check: for six elements, differences between mean shifts were 0.32 V off, where 0.25 was allowed and predicting no change gives 0.44. That supports a large change's direction, and not its size. The other quantities are unchecked. No measured shift was compared for Ce. No measured shift was compared for Te.", "limits": "There is no silicon channel, gate metal or fixed charge, and the layer was put at the interface by hand. The potentials have no explicit long-range electrostatics. PET-MAD's energies favour large dipoles more than r²SCAN's do, so it probably exaggerates differences between layers. The slab's free faces can set its gap. The melt's height is fixed by an assumed volume for each oxide, which the added thickness mostly repeats.", "note": "This is one small glass. Its step scatters from glass to glass by 0.6 to 1.2 V, depending on the layer, so only the mean of many is a prediction. A state's shares are as the DFT code divides it among the atoms, and another division would give other shares.", "zero_of_the_shifts": "The blank only adds HfO₂ to HfO₂, which should shift nothing, yet its vacuum step lies 0.26 ± 0.05 V from that of the stack with no layer, for an unknown cause. So the zero of these shifts is unsure by about that much, and those from the blank were mostly more negative than the measured ones.", "threshold_shift_of_all_cells_V": {"mean": -0.607, "standard_error": 0.07, "cells": 121, "mean_from_the_stack_with_no_layer": -0.352}, "r2SCAN": {"vacuum_step_hafnia_less_silica_eV": -0.876, "slab_gap_eV": 1.666, "highest_filled_state_shares": {"O": 0.92, "Si": 0.0, "Hf": 0.04, "Ce": 0.01, "Te": 0.02}, "lowest_empty_state_shares": {"O": 0.05, "Si": 0.0, "Hf": 0.0, "Ce": 0.95, "Te": 0.0}, "threshold_shift_V": -0.901, "largest_force_left_eV_per_angstrom": 0.077, "dopants": {"Ce": {"effective_coordination_number": 5.12, "oxygen_bond_angstrom": 2.245, "share_of_its_oxygens_on_Si": 0.32, "share_of_its_oxygens_on_Hf": 0.64}, "Te": {"effective_coordination_number": 3.0, "oxygen_bond_angstrom": 1.903, "share_of_its_oxygens_on_Si": 0.33, "share_of_its_oxygens_on_Hf": 0.42}}, "Si_O_Si_bridges": 39, "oxygens_on_one_Si": 18, "O_O_bonds": 0}, "structure_from_the_learned_potentials": {"cell_angstrom": [10.5, 10.5, 30.0], "elements": "O O Si O Si Si Si O O O O Si O O O O O O O Si O Si O Si O Si Si O O Si O Si O O O O O Si O O Si O Si Si O O Si O O O O Si Si O O O Si O Si O O O O O O O O Si O Si Si O O O O O Hf O O Hf Hf Hf O O Hf O O O O O Hf O O Hf Hf Hf Hf O O O O O Hf O Hf O O O Hf O O O O O O O Hf Hf Hf Hf Hf O Hf Hf O O O O O O Hf O O Hf O O O Hf O O Hf O O O O O O O O O O Ce O O O Te O Te O Te Ce O Ce Te Ce O O O", "tags": "101011100100100101101010100100100100001110111010000001001110011101100010112121111111211222211212121111211221211222221111112121111111211112211111111111111111111111111111", "positions_angstrom": [[3.348, 1.109, 9.871], [4.858, 1.587, 7.55], [5.135, 7.017, 9.403], [4.294, 5.002, 6.629], [0.977, 3.914, 11.506], [5.741, 3.491, 15.672], [9.629, 1.75, 10.727], [9.667, 4.363, 6.033], [8.791, 8.791, 8.176], [8.63, 2.989, 10.594], [9.619, 6.216, 7.696], [8.195, 3.984, 6.654], [4.288, 6.326, 10.629], [8.882, 0.385, 5.082], [7.023, 5.058, 6.298], [8.066, 5.505, 10.185], [2.601, 3.229, 5.817], [2.636, 9.15, 11.261], [9.227, 1.081, 12.142], [2.325, 1.642, 5.918], [5.0, 10.204, 11.236], [7.65, 1.052, 5.928], [7.4, 9.786, 11.784], [9.894, 7.629, 8.433], [5.617, 7.94, 12.638], [5.708, 5.776, 6.885], [1.197, 8.036, 6.157], [7.126, 2.193, 20.533], [0.794, 8.129, 7.754], [0.125, 5.529, 6.603], [6.086, 8.148, 10.033], [8.999, 10.402, 8.182], [2.305, 1.253, 7.521], [5.029, 2.466, 14.646], [0.942, 1.291, 5.175], [7.701, 0.554, 7.48], [5.988, 5.991, 8.473], [3.509, 1.893, 8.428], [8.683, 7.098, 12.185], [7.981, 5.766, 17.146], [5.84, 3.241, 11.619], [0.524, 9.231, 5.304], [6.024, 8.981, 11.473], [3.428, 0.081, 11.181], [0.578, 2.513, 10.734], [8.339, 3.732, 8.251], [9.276, 6.179, 10.994], [3.242, 3.494, 8.437], [4.696, 9.592, 6.994], [5.389, 7.23, 6.224], [7.774, 2.646, 5.875], [4.857, 0.524, 6.292], [4.173, 8.086, 6.901], [6.21, 3.565, 10.036], [3.883, 7.493, 8.395], [3.593, 0.827, 5.309], [7.743, 3.981, 9.726], [1.438, 3.479, 12.995], [9.596, 6.216, 17.28], [1.544, 5.079, 7.263], [6.196, 0.616, 5.394], [2.143, 4.781, 10.749], [4.271, 2.98, 11.855], [10.058, 7.243, 10.003], [0.556, 6.672, 5.536], [9.369, 0.599, 9.602], [6.191, 4.613, 12.42], [10.387, 0.167, 5.662], [2.803, 8.039, 6.041], [2.924, 4.26, 7.032], [7.669, 0.729, 12.523], [10.269, 0.291, 7.272], [9.802, 9.742, 19.11], [8.538, 0.879, 22.077], [6.037, 4.497, 23.095], [8.695, 3.22, 18.996], [1.762, 6.244, 24.071], [4.999, 6.279, 21.658], [2.624, 6.764, 12.683], [1.7, 6.447, 20.176], [6.599, 2.748, 18.556], [4.116, 4.769, 18.494], [0.362, 8.539, 13.526], [8.435, 8.156, 22.097], [9.448, 0.995, 23.849], [7.427, 9.759, 20.351], [9.53, 0.136, 16.07], [6.036, 0.997, 23.102], [8.234, 2.745, 24.196], [3.092, 7.995, 24.033], [6.925, 6.249, 22.476], [0.234, 1.545, 20.312], [4.907, 2.762, 21.768], [1.763, 9.741, 24.075], [4.02, 8.014, 22.202], [6.926, 2.746, 22.477], [1.784, 2.802, 20.269], [8.232, 6.239, 24.192], [2.595, 3.088, 18.317], [7.801, 6.298, 20.599], [4.3, 9.113, 18.087], [3.158, 4.562, 20.317], [9.449, 4.495, 23.836], [5.232, 1.312, 18.692], [7.693, 0.738, 16.031], [3.088, 0.993, 24.022], [0.011, 2.737, 23.133], [4.822, 3.531, 17.046], [6.926, 9.747, 22.48], [8.484, 4.308, 22.028], [2.464, 6.222, 22.181], [8.231, 9.741, 24.202], [0.01, 6.242, 23.136], [0.01, 9.741, 23.144], [6.035, 7.997, 23.103], [0.723, 4.49, 24.909], [4.054, 4.535, 22.224], [4.028, 0.983, 22.183], [3.121, 7.853, 17.074], [9.094, 4.748, 20.105], [3.328, 2.589, 13.539], [10.494, 4.985, 16.833], [9.448, 7.995, 23.845], [8.81, 8.084, 20.061], [3.09, 4.497, 24.021], [3.003, 7.996, 20.437], [9.757, 6.411, 18.916], [2.526, 9.77, 22.237], [5.834, 4.406, 19.357], [9.78, 7.704, 16.625], [0.261, 9.523, 17.077], [4.995, 9.751, 21.58], [0.722, 0.995, 24.918], [8.793, 1.052, 19.983], [1.401, 0.695, 17.84], [7.045, 2.707, 16.368], [6.453, 9.853, 16.606], [1.762, 2.742, 24.069], [0.721, 7.989, 24.916], [7.191, 8.034, 18.458], [6.019, 9.991, 18.563], [2.45, 2.827, 22.189], [0.294, 7.85, 20.725], [2.067, 6.588, 15.684], [1.546, 8.447, 18.328], [6.056, 5.011, 15.205], [3.014, 0.704, 12.678], [7.524, 0.558, 14.096], [4.999, 6.468, 17.477], [1.933, 9.305, 15.92], [2.645, 6.187, 18.36], [1.578, 9.781, 20.127], [10.274, 5.036, 11.537], [2.928, 1.067, 20.364], [6.674, 1.915, 12.054], [2.393, 6.727, 10.817], [10.028, 5.936, 14.244], [6.664, 7.15, 16.841], [7.751, 0.896, 18.224], [2.92, 1.594, 17.108], [2.551, 8.827, 13.844], [4.038, 8.006, 15.019], [4.958, 5.997, 13.479], [9.298, 7.609, 13.944], [1.326, 4.885, 15.085], [2.217, 2.437, 15.539], [0.562, 4.576, 20.415], [3.48, 4.609, 14.176]]}, "structure_after_r2SCAN": {"cell_angstrom": [10.5, 10.5, 30.0], "elements": "O O Si O Si Si Si O O O O Si O O O O O O O Si O Si O Si O Si Si O O Si O Si O O O O O Si O O Si O Si Si O O Si O O O O Si Si O O O Si O Si O O O O O O O O Si O Si Si O O O O O Hf O O Hf Hf Hf O O Hf O O O O O Hf O O Hf Hf Hf Hf O O O O O Hf O Hf O O O Hf O O O O O O O Hf Hf Hf Hf Hf O Hf Hf O O O O O O Hf O O Hf O O O Hf O O Hf O O O O O O O O O O Ce O O O Te O Te O Te Ce O Ce Te Ce O O O", "tags": "101011100100100101101010100100100100001110111010000001001110011101100010112121111111211222211212121111211221211222221111112121111111211112211111111111111111111111111111", "positions_angstrom": [[3.353, 1.124, 9.868], [4.858, 1.587, 7.55], [5.141, 7.024, 9.391], [4.294, 5.002, 6.629], [0.965, 3.955, 11.458], [5.773, 3.544, 15.57], [9.627, 1.778, 10.709], [9.667, 4.363, 6.033], [8.791, 8.791, 8.176], [8.632, 3.023, 10.598], [9.619, 6.216, 7.696], [8.195, 3.984, 6.654], [4.296, 6.339, 10.618], [8.882, 0.385, 5.082], [7.023, 5.058, 6.298], [8.059, 5.53, 10.163], [2.601, 3.229, 5.817], [2.649, 9.166, 11.23], [9.226, 1.115, 12.128], [2.325, 1.642, 5.918], [5.001, 10.222, 11.233], [7.65, 1.052, 5.928], [7.422, 9.819, 11.689], [9.894, 7.629, 8.433], [5.649, 7.965, 12.582], [5.708, 5.776, 6.885], [1.197, 8.036, 6.157], [7.157, 2.288, 20.411], [0.794, 8.129, 7.754], [0.125, 5.529, 6.603], [6.081, 8.18, 9.984], [8.999, 10.402, 8.182], [2.305, 1.253, 7.521], [5.034, 2.521, 14.56], [0.942, 1.291, 5.175], [7.701, 0.554, 7.48], [5.988, 5.991, 8.473], [3.509, 1.893, 8.428], [8.661, 7.139, 12.153], [8.012, 5.874, 17.014], [5.839, 3.269, 11.582], [0.524, 9.231, 5.304], [6.042, 9.009, 11.422], [3.433, 0.099, 11.169], [0.576, 2.548, 10.696], [8.339, 3.732, 8.251], [9.261, 6.204, 10.984], [3.242, 3.494, 8.437], [4.696, 9.592, 6.994], [5.389, 7.23, 6.224], [7.774, 2.646, 5.875], [4.857, 0.524, 6.292], [4.173, 8.086, 6.901], [6.207, 3.574, 9.995], [3.883, 7.493, 8.395], [3.593, 0.827, 5.309], [7.742, 4.001, 9.717], [1.443, 3.537, 12.945], [9.62, 6.32, 17.167], [1.544, 5.079, 7.263], [6.196, 0.616, 5.394], [2.121, 4.829, 10.693], [4.262, 3.053, 11.819], [10.07, 7.253, 10.0], [0.556, 6.672, 5.536], [9.364, 0.622, 9.591], [6.227, 4.636, 12.368], [10.387, 0.167, 5.662], [2.803, 8.039, 6.041], [2.924, 4.26, 7.032], [7.66, 0.748, 12.464], [10.269, 0.291, 7.272], [9.838, 9.85, 18.99], [8.567, 0.977, 21.949], [6.059, 4.605, 22.968], [8.732, 3.31, 18.878], [1.785, 6.352, 23.945], [5.028, 6.387, 21.53], [2.615, 6.779, 12.636], [1.735, 6.542, 20.054], [6.631, 2.836, 18.44], [4.164, 4.864, 18.382], [0.361, 8.583, 13.42], [8.46, 8.264, 21.974], [9.47, 1.103, 23.723], [7.456, 9.851, 20.231], [9.575, 0.218, 15.936], [6.058, 1.105, 22.976], [8.256, 2.853, 24.07], [3.114, 8.103, 23.906], [6.947, 6.358, 22.35], [0.269, 1.649, 20.206], [4.934, 2.869, 21.642], [1.785, 9.849, 23.949], [4.05, 8.122, 22.085], [6.948, 2.854, 22.35], [1.803, 2.914, 20.154], [8.254, 6.347, 24.065], [2.624, 3.182, 18.194], [7.83, 6.404, 20.487], [4.343, 9.206, 17.956], [3.185, 4.674, 20.19], [9.472, 4.604, 23.71], [5.275, 1.39, 18.577], [7.732, 0.794, 15.943], [3.11, 1.101, 23.896], [0.033, 2.845, 23.007], [4.858, 3.61, 16.941], [6.948, 9.855, 22.353], [8.507, 4.407, 21.897], [2.494, 6.327, 22.057], [8.253, 9.849, 24.076], [0.032, 6.351, 23.009], [0.032, 9.849, 23.018], [6.057, 8.105, 22.977], [0.745, 4.598, 24.783], [4.079, 4.643, 22.104], [4.057, 1.095, 22.064], [3.164, 7.928, 16.975], [9.114, 4.846, 19.981], [3.316, 2.64, 13.499], [10.552, 5.096, 16.76], [9.47, 8.103, 23.719], [8.842, 8.183, 19.947], [3.112, 4.605, 23.895], [3.035, 8.087, 20.31], [9.768, 6.517, 18.802], [2.572, 9.871, 22.12], [5.875, 4.493, 19.243], [9.803, 7.812, 16.518], [0.29, 9.629, 16.989], [5.023, 9.859, 21.435], [0.744, 1.103, 24.792], [8.835, 1.158, 19.863], [1.411, 0.808, 17.749], [7.081, 2.77, 16.246], [6.519, 9.88, 16.515], [1.784, 2.85, 23.943], [0.743, 8.098, 24.79], [7.214, 8.107, 18.35], [6.058, 10.069, 18.472], [2.48, 2.938, 22.065], [0.328, 7.953, 20.605], [2.036, 6.771, 15.535], [1.582, 8.54, 18.218], [6.082, 5.055, 15.088], [3.013, 0.728, 12.659], [7.479, 0.534, 14.027], [5.044, 6.561, 17.352], [1.985, 9.446, 15.825], [2.679, 6.276, 18.224], [1.626, 9.87, 20.018], [10.262, 5.066, 11.534], [2.947, 1.175, 20.24], [6.655, 1.929, 12.003], [2.412, 6.755, 10.784], [9.988, 6.04, 14.215], [6.702, 7.262, 16.725], [7.778, 0.981, 18.111], [2.94, 1.67, 17.024], [2.555, 8.866, 13.786], [4.089, 8.04, 14.934], [4.974, 6.024, 13.417], [9.291, 7.71, 13.878], [1.326, 5.0, 14.985], [2.224, 2.474, 15.456], [0.578, 4.683, 20.297], [3.455, 4.657, 14.171]]}, "run_times": ["melt and quench of 2 cells with the learned potential PET-MAD, 64 runs (168 atoms): 3,313 to 7,117 s each on 4 vCPUs (AMD EPYC).", "r²SCAN relaxation, 127 runs (168 atoms): 425 to 18,325 s each on 16 vCPUs (AMD EPYC, Intel Xeon).", "HSE06 single point, 4 runs (168 atoms): 764 to 3,109 s each on 16 vCPUs (AMD EPYC, Intel Xeon)."]}